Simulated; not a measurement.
{"formula": "V6PtSi", "space_group": "Pm-3", "property": "Bader charges", "method": {"name": "r²SCAN, with Bader's analysis of the density", "program": "our DFT code", "known_error": "In our tests on over 100 crystals, our DFT code's and VASP's mean charges of an element differed by 0.01 e in the median, and by about 0.3 e at most, in perchlorates, where our DFT code's match a calculation with all the electrons."}, "notes": ["A Bader charge is not an oxidation state: in a salt it's usually smaller, and in an alloy it also counts how the atoms share the space.", "Our own script averages the atoms' charges, and gives any maximum of the density on a bond between two like atoms of a non-metal or metalloid to those atoms.", "Electrons between the atoms, as in an electride, count as an atom's unless the density has a maximum there.", "The values leave out spin–orbit coupling."], "structure": {"cell": {"a": 4.734}, "sites": [["V", "6f", 0.2534, 0, 0.5], ["Pt", "1a", 0, 0, 0], ["Si", "1b", 0.5, 0.5, 0.5]], "relaxed_in": "r²SCAN", "starting_structure": "a calculated one, made by putting other elements into a structure from the Materials Project or the Crystallography Open Database and relaxing it with the learned potential PET-OMat"}, "values": {"mean_charges_e": {"V": 0.64, "Pt": -2.35, "Si": -1.46}, "mean_basin_volumes_Å3": {"V": 11.0, "Pt": 22.0, "Si": 18.1}}, "ground_state": {"method": "r²SCAN", "program": "our DFT code", "energy_above_hull_meV_per_atom": 18, "magnetic_order": "none"}, "run_times": {"this_property": ["Our DFT code, r²SCAN single point with Bader charges (8 atoms, 864 k-points): 16 s on 4 vCPUs (AMD EPYC)."]}}